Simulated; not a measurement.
{"material": "amorphous Ge₂₂Sb₁₈Se₆₀", "nominal_atomic_percent": {"Ge": 22.0, "Sb": 18.0, "Se": 60.0}, "how_its_cells_were_made": "A learned potential (a NEP) cooled 6 melts of about 100 atoms (starting temperature 1200 K) at 0.7 K/ps, under 0.3 GPa, and another, PET-MAD, annealed them. VASP, in r²SCAN+rVV10 without spin, then relaxed each glass's atoms and volume at 0 K. The melts were cooled under a load, which was chosen to bring six trial glasses near their measured densities. So fast a quench leaves more disorder than a real glass has, and the composition may really crystallise or unmix.", "cell": "Number 3 of 6. One cell's values scatter about the glass's.", "atoms_in_the_cell": {"Ge": 22, "Sb": 18, "Se": 60}, "structure": {"method": "A learned potential's quench, last relaxed in r²SCAN+rVV10 by our DFT code.", "cubic_cell_side_angstrom": 14.332, "positions_angstrom": {"Ge": [[4.66, 9.13, 10.79], [10.7, 2.26, 8.67], [13.34, 9.36, 0.75], [12.5, 3.29, 10.11], [12.89, 4.24, 5.38], [10.85, 14.05, 0.57], [10.66, 11.43, 11.04], [7.04, 14.18, 5.28], [11.62, 11.02, 6.97], [6.51, 7.84, 7.62], [13.01, 8.61, 11.51], [11.04, 6.76, 1.17], [2.82, 10.0, 5.08], [7.91, 7.71, 1.68], [1.75, 10.06, 12.94], [10.32, 10.42, 1.65], [5.96, 8.56, 4.62], [1.84, 2.27, 9.24], [3.33, 4.35, 3.09], [0.23, 12.0, 5.33], [14.18, 2.13, 1.44], [3.09, 2.26, 0.21]], "Sb": [[0.78, 6.74, 3.65], [3.12, 12.8, 0.96], [10.6, 2.96, 1.95], [4.29, 4.03, 10.6], [6.5, 4.53, 0.81], [3.52, 12.65, 5.83], [6.38, 11.9, 12.82], [1.73, 9.72, 8.72], [10.87, 2.88, 12.29], [7.17, 13.59, 1.64], [9.12, 13.03, 8.16], [7.09, 2.03, 8.66], [0.36, 0.15, 12.68], [9.92, 8.13, 6.23], [7.98, 5.18, 10.68], [12.3, 5.79, 8.91], [10.94, 1.57, 6.02], [4.22, 2.63, 6.07]], "Se": [[5.0, 7.21, 9.39], [8.72, 12.38, 14.07], [8.61, 13.1, 3.8], [12.29, 12.53, 5.21], [12.24, 3.79, 14.32], [9.39, 10.7, 6.21], [3.97, 8.82, 3.35], [5.32, 4.05, 8.04], [8.33, 11.46, 10.0], [2.38, 1.19, 7.2], [5.85, 7.05, 0.74], [12.06, 0.89, 2.57], [4.15, 4.26, 13.88], [1.92, 4.56, 9.33], [2.61, 8.31, 6.77], [12.38, 8.77, 6.92], [6.31, 6.46, 5.69], [1.64, 13.61, 4.32], [14.23, 10.69, 11.57], [1.36, 9.83, 0.95], [13.35, 7.49, 13.6], [12.1, 8.67, 2.67], [11.97, 12.24, 8.96], [3.02, 12.05, 12.76], [0.56, 9.95, 4.23], [9.04, 5.91, 2.63], [6.58, 9.39, 12.16], [3.93, 10.99, 9.53], [13.55, 2.06, 5.9], [2.85, 8.14, 12.04], [5.63, 11.44, 1.01], [2.59, 4.62, 5.33], [3.62, 1.54, 10.69], [2.23, 5.95, 1.73], [6.05, 9.93, 6.56], [9.07, 1.58, 0.39], [7.78, 2.02, 5.87], [13.22, 4.99, 3.15], [9.43, 8.57, 0.04], [4.49, 0.42, 14.11], [12.09, 0.25, 12.71], [14.01, 1.38, 9.79], [6.54, 13.26, 7.42], [6.92, 2.92, 11.42], [5.73, 3.97, 3.2], [10.83, 8.94, 10.81], [0.49, 13.94, 0.9], [2.51, 2.1, 2.52], [14.19, 6.95, 10.24], [8.89, 4.01, 8.42], [9.41, 0.67, 9.93], [7.75, 9.43, 3.32], [5.05, 14.09, 3.99], [1.08, 2.66, 13.26], [8.69, 7.76, 8.55], [1.16, 12.06, 7.59], [10.1, 5.47, 12.03], [10.53, 4.11, 5.53], [13.92, 5.77, 6.87], [12.09, 11.23, 0.1]]}}, "density": {"method": "The volume that VASP's r²SCAN+rVV10 gave after the learned potential's quench.", "known_error": "It was about 4% under the measured density in 32 chalcogenide glasses and films.", "g_per_cm3": 4.81}, "thermal_conductivity": {"method": "Calculated by the harmonic theory of Allen and Feldman, in r²SCAN+rVV10 without spin, by our plane-wave PAW DFT code. That relaxed the cell's atoms again at its volume, to 0.003 eV/Å, and found its force constants by perturbation theory, at 300 eV and Γ. They were interpolated to 4×4×4 wavevectors, with the long-ranged forces of the Born charges. A mode's diffusivity sums its couplings to the others by the heat flux, and we gave that sum's delta function a Gaussian's standard deviation of 0.38 meV, which is four spacings of the lower half of the modes. The modes have Bose–Einstein statistics, and the structure is frozen at every temperature. Anharmonicity, the long free paths of sound waves, any electrons' heat and a film's interfaces are left out.", "known_error": "It usually reads low, and it failed its check on changes. For about 35 chalcogenide glasses and films at room temperature, it gave a median of about 0.75 of the measured value, and 0.6 to 1.15 for eight in ten. Most bulk selenides read about 0.7, as did Ge₂Sb₂Te₅, the best-measured film, while one laboratory's films and two Te-rich glasses mostly read high. It followed the changes among bulk Ge–Ga–Se glasses, but among like tellurides it did worse than assuming none. Other temperatures are unchecked, and many such glasses soften or crystallise below 600 K.", "at_300_k_w_per_m_k": 0.163, "along_x_y_and_z_at_300_k_w_per_m_k": [0.21, 0.127, 0.153], "by_temperature_w_per_m_k": {"100 K": 0.147, "150 K": 0.156, "200 K": 0.16, "250 K": 0.162, "300 K": 0.163, "400 K": 0.164, "500 K": 0.165, "600 K": 0.165}}, "dielectric_response": {"method": "Perturbation theory in r²SCAN+rVV10 by our DFT code, on one shifted k-point, with the ions' part from the harmonic modes at Γ. One soft mode can dominate that part in a cell.", "known_error": "These weren't checked against measurements, and defect levels in a quenched cell's gap can inflate them. In 99 chalcogenide cells the electronic constant was a median 6% above that of a method in VASP, and the static one 9%. In this cell, the program warned that the k-points may be too few for this response.", "electronic_dielectric_constant": 9.61, "static_dielectric_constant": 18.9, "mean_born_charges_e": {"Ge": 2.37, "Sb": 2.72, "Se": -1.69}}, "run_times": ["r²SCAN+rVV10 relaxation, perturbation theory with a field and Allen–Feldman sums in our DFT code (100 atoms): 1,020 s on 16 vCPUs (AMD EPYC)."]}